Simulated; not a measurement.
{"formula": "CsAg3Ca4Br12", "space_group": "Im-3", "property": "Bader charges", "method": {"name": "r²SCAN+rVV10, with Bader's analysis of the density", "program": "our DFT code", "known_error": "In our tests on over 100 crystals, our DFT code's and VASP's mean charges of an element differed by 0.01 e in the median, and by about 0.3 e at most, in perchlorates, where our DFT code's match a calculation with all the electrons."}, "notes": ["A Bader charge is not an oxidation state: in a salt it's usually smaller, and in an alloy it also counts how the atoms share the space.", "Our own script averages the atoms' charges, and gives any maximum of the density on a bond between two like atoms of a non-metal or metalloid to those atoms.", "The remaining notes are on the crystal's structure and ground state.", "r²SCAN+rVV10 puts Cu's and Ag's filled d levels too high, so such a compound's gap is typically 1 to 2 eV too narrow, and can close."], "values": {"mean_charges_e": {"Cs": 0.84, "Ag": 0.55, "Ca": 1.56, "Br": -0.73}, "mean_basin_volumes_Å3": {"Cs": 37.0, "Ag": 24.2, "Ca": 13.5, "Br": 37.4}}, "structure": {"cell": {"a": 10.704}, "sites": [["Cs", "2a", 0, 0, 0], ["Ag", "6b", 0, 0.5, 0.5], ["Ca", "8c", 0.25, 0.25, 0.25], ["Br", "24g", 0, 0.1776, 0.3119]], "relaxed_in": "r²SCAN+rVV10", "starting_structure": "a calculated one from the Alexandria database"}, "ground_state": {"method": "r²SCAN+rVV10", "program": "our DFT code", "energy_above_hull_meV_per_atom": 34, "magnetic_order": "none"}, "run_times": {"this_property": ["Our DFT code, r²SCAN+rVV10 single point with Bader charges (20 atoms, 4×4×4 k-mesh): 46 s on 4 vCPUs (Intel Xeon)."]}}